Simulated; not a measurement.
{"formula": "Th3Al2", "space_group": "P4/mbm", "property": "magnetic ground state among collinear orders", "method": {"name": "r²SCAN", "program": "dft", "known_error": "On metals with no moment on V to Ni or in an f shell in our tests, it told rightly whether a magnet has a net moment or is an antiferromagnet in 4 of 7, gave moments to 7 of 18 that have no magnetic order, and made weak magnets' moments several times too large. Its competing phases and elements may have used one too. Put on one zero, their energies agreed within 0.13 meV per atom in nine of ten, but about one magnetic run in fifty ended in another state."}, "notes": ["The values leave out spin–orbit coupling.", "A real form can lie above another if it is made at high pressure or temperature. DFT can also misrank two forms, as r²SCAN puts rutile above anatase, and hcp Co above bcc."], "caution": "Some of these results are doubtful; see the notes after them.", "values": {"magnetic_order": "none", "kind_of_order_is_decided_in_this_method": true, "net_moment_μB_per_formula_unit": 0.0}, "structure": {"cell": {"a": 8.6, "c": 3.721}, "sites": [["Th", "2a", 0, 0, 0], ["Th", "4h", 0.1819, 0.6819, 0.5], ["Al", "4g", 0.3879, 0.8879, 0]], "relaxed_in": "r²SCAN", "starting_structure": "a calculated one from the Materials Project"}, "ground_state": {"method": "r²SCAN", "program": "dft", "energy_above_hull_meV_per_atom": 54}, "notes_on_the_results": {"notes": ["Another structure of this formula, one built by analogy with a form of Zr₃Al₂, in space group P4_2/mnm, lies 18 meV per atom below the crystal.", "No lower state came from starting with parallel or opposed spins. The first, coarse run had moments, which died in the relaxation."]}}